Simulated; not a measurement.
{"formula": "AgGaSe2", "space_group": "Pmn2_1", "property": "optical response and colour of a metal", "method": {"name": "r²SCAN+rVV10", "program": "dft", "known_error": "In our tests on 21 metals, its reflectance near 633 nm missed the measured one by 4 percentage points in the median, but by 19 to 28 in copper, TiN and AuAl₂, and in an earlier test by 38 in VN."}, "notes": ["The spectrum is that of independent particles, without local fields or spin–orbit coupling. The free electrons' damping isn't calculated, but taken as 0.1 eV. The transitions between bands are smeared by 0.1 eV, and their lifetimes, which would smooth peaks and dips, are left out.", "A reflectance is a flat surface's at normal incidence, and the colour is that of its mirror reflection in daylight. They and ε are means over polarisations. The film is free-standing and has that mean ε, and the sunlight is AM1.5G. The sphere is far smaller than the wavelength, and a value for a range is a mean over photon energy. The dip is the lowest clear local minimum from 390 to 750 nm, and its place is only rough.", "r²SCAN+rVV10 puts the filled d bands of Ag too high, so any transitions from them begin too low, in a true metal by some tenths of an eV.", "The remaining notes are on the crystal's structure and ground state.", "r²SCAN+rVV10 puts Cu's and Ag's filled d levels too high, so such a compound's gap is typically 0.6 to 1.1 eV too narrow, and can close."], "caution": "Some of these results are doubtful; see the notes after them.", "values": {"unscreened_plasma_energy_of_free_electrons_eV": null, "polarisation_of_plasmon_and_onset": "none, as they are those of the mean ε", "lowest_plasmon_eV": null, "interband_onset_eV": null, "reflectance_percent": {"450 nm": 25, "550 nm": 30, "633 nm": 29, "650 nm": 29}, "permittivity_at_633_nm": {"ε1": 10, "ε2": 4.4}, "dip_in_reflectance": {"wavelength_nm": 440, "reflectance_percent": 25}, "interband_ε2": {"0.5 eV": 2.3, "0.75 eV": 1.3, "1 eV": 2.0, "1.25 eV": 3.0, "1.5 eV": 3.9, "2 eV": 4.7, "3 eV": 4.4, "5 eV": 7.5}, "colour_CIELAB": {"L*": 61, "a*": -1, "b*": 6, "C*": 6}, "sunlight_absorbed_by_an_opaque_piece_percent": 72, "daylight_through_a_10_nm_film_percent": 53, "width_of_hyperbolic_range_eV": 0.0, "absorption_of_a_small_sphere_in_water_um2_per_um3": {"400 to 700 nm": 8.2, "700 to 1350 nm": 2.5}, "mean_interband_ε2_from_800_to_2500_nm": 2.4}, "structure": {"cell": {"a": 4.056, "b": 8.348, "c": 5.857}, "sites": [["Ag", "2a", 0, 0.1417, 0], ["Ga", "2a", 0, 0.6294, 0.0336], ["Se", "2a", 0, 0.3902, 0.28], ["Se", "2a", 0, 0.8703, 0.2235]], "relaxed_in": "r²SCAN+rVV10", "starting_structure": "a calculated one from the Alexandria database"}, "ground_state": {"method": "r²SCAN+rVV10", "program": "dft", "energy_above_hull_meV_per_atom": 90, "magnetic_order": "none"}, "notes_on_the_results": {"notes": ["In this method it is a semimetal, whose few free carriers depend on how the Fermi level is smeared. Their plasma energy comes out about 0.5 eV (0.7 along a, 0.3 along b and 0.4 along c), which is too rough to count as a value, and the plasmon gets none either.", "Up to 8 eV, the mean ε₂ of the transitions between bands has local peaks of 6.2 at 2.2 eV, 8.0 at 5.2 eV and 8.0 at 6.2 eV. It is already over 1 at 0.3 eV, the lowest energy that is looked at, so no onset is given.", "At 633 nm, depending on the polarisation, it reflects 25% along a, 30% along b and 33% along c, a contrast of 8 points.", "The absorption of a small sphere of it in water has no strong, clear peak between 0.5 and 5 eV, but rises to 31 μm² per μm³ by 5 eV. The sphere's plasmon needs ε₁ near −3.5 and a small ε₂.", "From 6.66 eV to 7.31 eV, ε₁ is negative for one polarisation and positive for another, and that is the widest of several such stretches. But to count as hyperbolic it has to be larger in size than ε₂ in both, and no such range is 0.05 eV wide. Within that stretch it comes nearest at 7.12 eV, where ε is −0.04 + 7.2i along a, 0.73 + 6.3i along b and −0.91 + 6.2i along c.", "The remaining notes are on the crystal's structure and ground state.", "The crystal lies 90 meV per atom above another structure of this formula, a measured one (COD 1509351) in space group I-42d."]}, "run_times": {"this_property": ["r²SCAN+rVV10 single point with independent-particle optics (8 atoms, 320 k-points, 160-point k-mesh for the optics, 121 bands, k·p interpolation between the k-points): 89 s on 4 vCPUs (AMD EPYC)."]}}